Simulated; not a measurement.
{"formula": "LiMgCrF6", "space_group": "P-31c", "property": "electric field gradients and quadrupole couplings", "method": {"name": "r²SCAN+U (U = 1 eV on Cr)", "program": "dft", "known_error": "In our tests on 74 crystals, none a known magnet or with a U, 83 quadrupole couplings lay typically 10% from the measured ones, but small ones can be far off, and in four salts with nearly degenerate d orbitals Fe's Mössbauer splittings were mostly 1.6 to 3 times too large."}, "notes": ["The gradients are for atoms at rest. Vzz is the tensor's principal value of largest size. A coupling is the size of eQVzz/h, for the isotope's tabulated quadrupole moment Q (Stone, IAEA, INDC(NDS)-0833, 2021).", "The gradients are those of the magnetic state, whose order, uneven filling of the orbitals or slight distortion can give a site a gradient or an asymmetry that the structure's symmetry forbids. Where it makes a site's atoms differ, the largest is given. An NQR line leaves out the hyperfine field of that order, which would split it.", "The remaining notes are on the crystal's structure and ground state.", "In our tests on five chlorides and bromides, the gap in r²SCAN with a U was up to 1.5 eV too narrow. We have tested no fluoride, whose gap may be several eV too narrow.", "r²SCAN+U can choose the wrong magnetic order, or give one to a crystal that really has none."], "caution": "The crystal's structure or ground state is in some doubt; see the notes after the results.", "values": {"sites": {"Li": {"Vzz_1e21_V_per_m2": -0.057, "asymmetry": 0.0, "isotope": "7Li", "quadrupole_coupling_size_MHz": 0.055, "highest_NQR_line_MHz": 0.028}, "Mg": {"Vzz_1e21_V_per_m2": -0.016, "asymmetry": 0.0, "Vzz_axis": "along c", "isotope": "25Mg", "quadrupole_coupling_size_MHz": 0.079, "highest_NQR_line_MHz": 0.024}, "Cr": {"Vzz_1e21_V_per_m2": 0.36, "asymmetry": 0.0, "isotope": "53Cr", "quadrupole_coupling_size_MHz": 1.3, "highest_NQR_line_MHz": 0.648}, "F": {"Vzz_1e21_V_per_m2": 8.74, "asymmetry": 0.58}}}, "structure": {"cell": {"a": 4.92, "c": 8.858}, "sites": [["Li", "2c", "1/3", "2/3", 0.25], ["Mg", "2b", 0, 0, 0], ["Cr", "2d", "2/3", "1/3", 0.25], ["F", "12i", 0.0121, 0.3414, 0.63]], "relaxed_in": "r²SCAN+U (U = 1 eV on Cr)", "starting_structure": "a guess, made by putting other elements into another crystal's structure, and relaxing or resizing it with learned potentials"}, "ground_state": {"method": "r²SCAN+U", "program": "dft", "energy_above_hull_meV_per_atom": 11, "magnetic_order": "ferromagnetic", "kind_of_order_is_decided_in_this_method": false}, "notes_on_the_results": {"notes": ["The remaining notes are on the crystal's structure and ground state.", "The crystal lies 11 meV per atom above another structure of this formula, one from our own calculations in space group P4_2nm.", "The magnetic order is undecided, since the lowest states are too close to rank with confidence."]}, "run_times": {"this_property": ["r²SCAN+U single point with electric field gradients (18 atoms, 320 k-points, spin-polarised): 9 s on 16 vCPUs (Intel Xeon)."]}}